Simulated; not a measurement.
{"formula": "Rb2BiTeO6", "space_group": "R-3m", "property": "band gap", "method": {"name": "HSE06, without phonons or spin–orbit coupling, but for the values that name the coupling", "program": "dft", "known_error": "In our tests HSE06 closed several narrow gaps, of up to 0.3 eV, and an optical one of 0.75 eV. A zero can also be false where the real crystal has a lower symmetry."}, "notes": ["The calculation keeps the crystal's symmetry, so it could miss a gap that needs orbitals or charges to order, or atoms to pair.", "The remaining notes are on the crystal's structure and ground state.", "By the formula's charges, its Bi or Te has a partly filled s shell, so in the real crystal those ions may split into two valences and open a gap. In our tests BaBiO₃, SrBiO₃ and BiO₂ were metals with one Bi site, but had gaps in lower forms with two."], "values": {"band_gap_eV": 0.0, "band_gap_with_spin_orbit_eV": 0.0}, "structure": {"cell": {"a": 6.208, "c": 29.67}, "sites": [["Rb", "6c", 0, 0, 0.131], ["Rb", "6c", 0, 0, 0.2741], ["Bi", "6c", 0, 0, 0.4015], ["Te", "3a", 0, 0, 0], ["Te", "3b", 0, 0, 0.5], ["O", "18h", 0.1407, 0.8593, 0.4589], ["O", "18h", 0.1462, 0.8538, 0.0386]], "relaxed_in": "r²SCAN", "starting_structure": "a calculated one from the Alexandria database"}, "ground_state": {"method": "r²SCAN", "program": "dft", "energy_above_hull_meV_per_atom": 46, "band_gap_eV": 0.0, "band_gap_with_spin_orbit_eV": 0.0, "magnetic_order": "none"}, "notes_on_the_results": {"notes": ["When HSE06 is made self-consistent with spin–orbit coupling, there is still no gap."]}, "run_times": {"this_property": ["HSE06 single point with band energies (20 atoms, 49 k-points, bands at 6 k-points): 61 s on 16 vCPUs (Intel Xeon).", "r²SCAN+SOC single point with band energies (20 atoms, 108 k-points, with a search for the band edges over many further k-points): 46 s on 16 vCPUs (Intel Xeon).", "HSE06+SOC single point with band energies (20 atoms, 49 k-points, bands at 4 k-points): 5.9 min on 32 vCPUs (Intel Xeon).", "Together these used 3.6 vCPU-hours."]}}